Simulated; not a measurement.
{"formula": "ZrNiIn", "space_group": "P-62m", "property": "relaxed structure and formation energy", "method": {"name": "r²SCAN", "program": "dft", "known_error": "On alloys and other crystals with few anions or none in our tests, it missed measured formation enthalpies by 0.05 eV per atom and volumes by 1.5% on average. Its competing phases and elements may have used any of our builds. Put on one zero, their energies agreed within 0.13 meV per atom in nine of ten, but about one magnetic run in fifty ended in another state."}, "notes": ["A learned potential took the relaxation's first steps, and DFT finished it. No distortion of lower symmetry was looked for, except any that an order of spins or orbitals brings, so the crystal may be unstable against one.", "The hull is built from a list of measured and predicted phases of these elements, in the same method. Most of those were relaxed by a learned potential and then loosely by DFT, which in a few left the potential's cell as it was.", "In our tests the cohesive energies of 22 transition metals missed by 0.4 eV per atom on average, and a compound carries its elements' errors in proportion.", "The states at the Fermi level are averaged over about 0.1 eV.", "A label such as Ni1 counts that element's sites, in the structure's order.", "The formation energy is relative to ω-Zr (lower in r²SCAN than its usual form), ferromagnetic fcc Ni and tetragonal In."], "values": {"formation_energy_eV_per_atom": -0.485, "energy_above_hull_meV_per_atom": 12, "cohesive_energy_eV_per_atom": 4.73, "band_gap_eV": 0.0, "states_at_fermi_level_per_eV_per_atom": 0.32, "unenhanced_sommerfeld_coefficient_mJ_per_K2_per_mol_of_atoms": 0.76, "density_g_per_cm3": 8.3, "volume_Å3_per_atom": 17.66, "magnetic_order": "none", "dimensions_of_bonding": 3, "is_polar": false, "nearest_neighbours_Å": {"Ni–In": 2.59, "Zr–Ni": 2.82}, "neighbours": {"Zr": "5 Ni (4 at 2.82 and 1 at 2.90 Å), 6 In (2 at 2.99 and 4 at 3.11 Å) and 2 Zr at 3.54 Å", "Ni1": "6 In at 2.59 Å and 3 Zr at 2.90 Å", "Ni2": "3 In at 2.69 Å and 6 Zr at 2.82 Å", "In": "4 Ni (2 at 2.59 and 2 at 2.69 Å) and 6 Zr (2 at 2.99 and 4 at 3.11 Å)"}, "shortest_distances_of_other_pairs_Å": {"In–In": 3.27, "Ni–Ni": 3.54}, "lowest_mixture_of_other_formulas": [{"formula": "Zr2Ni2In", "space_group": "P4/mbm", "share_of_atoms": 0.556, "formation_energy_eV_per_atom": -0.546, "structure_is_from": "the Materials Project"}, {"formula": "Zr2NiIn5", "space_group": "P4_2/mnm", "share_of_atoms": 0.296, "formation_energy_eV_per_atom": -0.398, "structure_is_from": "the Materials Project"}, {"formula": "Ni2ZrIn", "space_group": "Fm-3m", "share_of_atoms": 0.148, "formation_energy_eV_per_atom": -0.439, "structure_is_from": "the Materials Project"}], "energy_above_that_mixture_meV_per_atom": 1}, "structure": {"cell": {"a": 7.199, "c": 3.541}, "sites": [["Zr", "3f", 0.4032, 0, 0], ["Ni", "1a", 0, 0, 0], ["Ni", "2d", "1/3", "2/3", 0.5], ["In", "3g", 0.7377, 0, 0.5]], "relaxed_in": "r²SCAN", "before_relaxation": {"source": "a calculated one from the Alexandria database", "space_group": "P-62m", "cell": {"a": 7.274, "c": 3.549}, "sites": [["Zr", "3f", 0.4019, 0, 0], ["Ni", "1a", 0, 0, 0], ["Ni", "2d", "1/3", "2/3", 0.5], ["In", "3g", 0.7362, 0, 0.5]]}}, "notes_on_the_results": {"notes": ["The crystal lies 12 meV per atom above another structure of this formula, one from Alexandria in space group Pmma. That structure has a formation energy of −0.497 eV per atom and 17.8 Å³ per atom, and is listed with 18 atoms in its primitive cell. On its own mesh of k-points, that structure's gap is zero in r²SCAN.", "The relaxed crystal is itself among the listed phases, one built by analogy with a form of ZrNiAl.", "No lower state came from starting with parallel or opposed spins."]}, "run_times": {"relaxation_and_ground_state": ["The learned potential PET-OMat, first guess at the structure, which DFT may not use (9 atoms): 11 s on 4 vCPUs (AMD EPYC).", "r²SCAN single point, 10 runs: from 10 s (9 atoms, 250 k-points, light settings) to 53 s (18 atoms, 5×5×5 k-mesh, spin-polarised, light settings) on 4 vCPUs (AMD EPYC), summing to 4.0 min.", "r²SCAN single point (18 atoms, 180 k-points, spin-polarised, light settings): 31 s on 16 vCPUs (AMD EPYC).", "r²SCAN relaxation (9 atoms, 275 k-points, 4 steps): 25 s on 4 vCPUs (AMD EPYC).", "r²SCAN single point with band energies (9 atoms, 396 k-points, bands at 140 k-points): 9 s on 16 vCPUs (AMD EPYC).", "Together these used 29 vCPU-minutes."]}}